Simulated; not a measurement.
{"title": "Oxidant's insertion, on α-cristobalite SiO₂(101) with 4.9 single silanols per nm²: first GaEt₃ binds at O–H and loses Et as C₂H₆; and in this step O₃ enters a C–H bond of the grafted group's Et", "sort": "oxidant's insertion", "process": "Steps of this sort occur in a co-reactant's half-cycle of atomic layer deposition. These molecules and this surface are one of many combinations that were calculated for comparison, and need not be a working process.", "equation": "O–GaEt₂* + O₃ → O–GaEt(CH₂CH₂–OOOH)*", "notation": "A star marks what is bound to the surface. The atoms before a grafted atom count the surface's hydrogens that its ligands have taken, and it may be bonded to more. Et is ethyl.", "surface": "α-cristobalite SiO₂(101) with 4.9 single silanols per nm², carrying the product of O–H* + GaEt₃ → O–GaEt₂* + C₂H₆. Its Ga atom is bonded to one O and one OH of the face's own", "molecules": ["GaEt₃, triethylgallium (TEGa)", "O₃, ozone"], "series": [{"series": "on several surfaces: first GaEt₃ binds at X–H and loses Et as C₂H₆; and in this step O₃ enters a C–H bond of the grafted group's Et", "what_changes": "the surface", "here": "α-cristobalite SiO₂(101) with 4.9 single silanols per nm²"}, {"series": "on α-cristobalite SiO₂(101) with 4.9 single silanols per nm²: first MEt₃ binds at O–H and loses Et as C₂H₆; and in this step O₃ enters a C–H bond of the grafted group's Et", "what_changes": "the central atom M", "here": "Ga"}, {"series": "on α-cristobalite SiO₂(101) with 4.9 single silanols per nm²: first GaL₃ binds at O–H and loses L as HL; and in this step O₃ enters a C–H bond of the grafted group's L", "what_changes": "the ligand L", "here": "Et"}], "method": {"slab": "The slab was cut from the bulk crystal, with two sheets of tetrahedra. Its lowest layers are held at the bulk's places, and their cut bonds are capped with H. Its top was annealed with the learned potential PET-MAD-S 1.6, and r²SCAN+rVV10 then chose among several forms. The cell has r²SCAN+rVV10's own lattice constants. For this record DFT relaxed all but the 40 held atoms of the slab's 126 (GaSi₃₂C₄H₂₅O₆₄), in a periodic cell of 12.86 by 12.86 Å at 99° (1.63 nm²) that is 25 Å high.", "dft": "Plane-wave PAW DFT in our DFT code, with a cutoff of 540 eV (around which the plane waves fade out), the Γ point alone, Gaussian smearing of 0.01 eV and a dipole correction. Each gas is one molecule in a box, at the same cutoff. Structures were converged on r²SCAN+rVV10's own forces, to 0.03 eV/Å unless a doubt says otherwise, by our optimiser, in which a learned potential only chooses the next point. Each energy is then a single point with a search for lower electronic states, magnetic ones included. The values in HSE06-D3(BJ), rev-vdW-DF2, RPBE and ωB97M-V are such single points on r²SCAN+rVV10's structures, and not those methods' own minima or saddles. RPBE has no dispersion term, so can put a state that dispersion binds, as it does a large adsorbed molecule, far too high.", "search": "Paths were searched with the potential PET-MAD (PET-MAD-S 1.6, learned from r²SCAN without spin), with D3(BJ) added. From 6 choices of reacting atoms it relaxed 307 poses with the bonds half made, tried to climb from 35 of them to saddles, and drove the bonds from 20 other starts, and found 12 paths, repeats included. A second learned potential made 168 further searches for saddles and relaxed 200 poses of the adsorbed gas. The path that is given began as the second potential's proposal. 6 of the lowest paths were then tried in DFT. The record gives one that runs downhill from the gas if there is one, and otherwise the lowest, preferring those without side reactions. Each saddle has a negative curvature in DFT, and was followed down on both sides. A lower path, or another reaction altogether, may exist. Any barrier between the gas and the path's start wasn't searched for in DFT.", "clusters": "A value “on a cluster” is the slab's in ωB97M-V, plus the named method's less ωB97M-V's on C3H13GaO5Si, which is cut from each structure around the reacting atoms, with H on its 5 cut bonds. A gas is its own cluster. Those runs are our DFT code's, all-electron and scalar-relativistic, with the functionals in x2c-TZVPPall with added diffuse functions, and with no counterpoise correction. CCSD(T) is on restricted Hartree–Fock orbitals, with a frozen core and frozen natural orbitals, in x2c-TZVPPall, and MP2 adds the step to x2c-QZVPPall with diffuse functions, without extrapolating. Whatever the cluster leaves out, such as most of a molecule's binding by dispersion, stays the hybrid's.", "zero_point_terms": "They are harmonic, from the vibrations of 10 atoms at and around the reacting bonds, with all the others held. Each is for r²SCAN+rVV10's own states, and needn't suit a method whose value is between others."}, "known_errors": ["This sort of step hasn't been checked against measurements. Where 17 of our saddles' energies from the gas were set against experiments, mostly for small molecules on silicon and metals, r²SCAN+rVV10 was off by 0.38 eV on average (70% of their mean size), and too low in 16. On the same structures the error was 0.30 eV (55%) in rev-vdW-DF2, 0.28 eV (51%) in RPBE.", "In 97 random steps of this kind, searched with one potential, a second search with twice the tries found a path more than 0.1 eV lower, or one with no barrier, in 16, where barriers averaged 0.9 eV. Three slower ones hadn't ended, and neither search can find a mechanism that wasn't among its routes.", "On our structures, mostly of non-metals, VASP's single points repeated 133 of r²SCAN+rVV10's barriers to 0.008 eV on average (1% of their mean size), and 159 reaction energies to 0.012 eV (1%). A finer k-mesh moved such values by under 0.01 eV on average (under 1%), and by 0.17 eV at most.", "Energies are electronic ones, extrapolated to no smearing, with no zero-point, thermal or entropy terms and no spin–orbit coupling. They hold for this slab and coverage, and the slab's size wasn't varied for this case."], "doubts": ["Ozone is partly a diradical, which one determinant describes poorly, so its barriers are less sure than the others'.", "Some of these results are doubtful; see the notes after them."], "reacting_bonds": {"site_and_mechanism": "at a CH₃ bonded to one C", "bonds_to_form": ["C120–O127", "H122–O129"], "bonds_to_break": ["C120–H122"]}, "outcome": "One saddle was found on the path.", "values": [{"quantity": "barrier"}, {"quantity": "saddle's energy from the gas"}, {"quantity": "reverse barrier"}, {"quantity": "adsorption energy, with the surface already a radical", "definition": "The energy of the adsorbed complex less that of the reactants apart. In that state the surface already has unpaired spins, so the gas isn't merely adsorbed. Only places near the reacting sites were searched.", "eV": {"r²SCAN+rVV10": -1.16, "CCSD(T) on a cluster": null, "HSE06-D3(BJ)": -0.89, "rev-vdW-DF2": -0.82, "RPBE": -0.59, "ωB97M-V": -0.74}, "agreement": "The slab's 4 methods with dispersion agree on the sign, and span 0.42 eV, or 36% of r²SCAN+rVV10's value. RPBE, without dispersion, has the same sign as r²SCAN+rVV10.", "zero_point_term_to_add_eV": {"r²SCAN+rVV10": -0.02}}, {"quantity": "reaction energy", "definition": "The energy of the path's end less that of the reactants apart. It's negative where the step releases energy. The product is the minimum in which this path ends, and may not be the lowest.", "eV": {"r²SCAN+rVV10": -2.23, "CCSD(T) on a cluster": null, "HSE06-D3(BJ)": -2.27, "rev-vdW-DF2": -1.94, "RPBE": -1.38, "ωB97M-V": -2.46}, "agreement": "The slab's 4 methods with dispersion agree on the sign, and span 0.52 eV, or 23% of r²SCAN+rVV10's value. RPBE, without dispersion, has the same sign as r²SCAN+rVV10.", "zero_point_term_to_add_eV": {"r²SCAN+rVV10": 0.15}}, {"quantity": "reaction energy to the lowest product found", "definition": "The same equation's energy, to the lowest product of a separate search over sites and conformers, which a learned potential proposed and DFT relaxed. No path to that product was calculated. This case's series take this value. Its route or site, before it relaxed: at a CH₃ bonded to one C. In it C113 is bonded to H116, H115, O127 and C114; H117 is bonded to O129; O127 is bonded to C113 and O128; O129 is bonded to H117 and O128.", "eV": {"r²SCAN+rVV10": -2.52, "HSE06-D3(BJ)": -2.49, "rev-vdW-DF2": -2.23, "RPBE": -1.68, "ωB97M-V": -2.7}, "agreement": "The slab's 4 methods with dispersion agree on the sign, and span 0.47 eV, or 19% of r²SCAN+rVV10's value. RPBE, without dispersion, has the same sign as r²SCAN+rVV10."}], "notes": ["CCSD(T) on a cluster gave no energy for the arriving gas, the saddle and the adsorbed complex. A closed shell or a doublet on the cluster can't stand for the slab's spin.", "In rev-vdW-DF2 the atoms' moments differ much from r²SCAN+rVV10's in the saddle."], "states": {"about": "All of these are r²SCAN+rVV10's, unless a key names another method. An atom's number is its place in the cell, and a bonded neighbour is any atom within about 1.3 times the sum of the covalent radii, which at a saddle can be a mere contact. Energies count from the surface before the step, with any arriving gas far away. An imaginary wavenumber is from DFT's curvature along a direction that the optimiser's model gave, so its size is a lower limit. Stiff vibrations are the harmonic ones above 1300 cm⁻¹, of the atoms around the reacting bonds alone. Atoms' moments are Hirshfeld's. A slab's gap and edges are those of the whole thin slab at its k-points, surface states and underside included, so they aren't the material's own. Where a molecule has no bound empty level, its LUMO is a state of its box. The dipole is the whole cell's, and is positive where its positive end is on top.", "in_order": [{"state": "the surface before the step", "is": "a minimum", "lengths_Å": {"C120–H122": 1.09}, "bonded_neighbours_Å": {"C120": "H124 1.09, H123 1.09, H122 1.09, C121 1.53", "H122": "C120 1.09"}, "bader_charges_e": {"C120": 0.06, "H122": -0.01}, "gap_eV": {"r²SCAN+rVV10": 4.68, "HSE06-D3(BJ)": 5.46}, "band_edges_from_the_vacuum_eV": {"r²SCAN+rVV10": {"highest_filled": -6.14, "lowest_empty": -1.46}, "HSE06-D3(BJ)": {"highest_filled": -6.71, "lowest_empty": -1.25}}, "dipole_e_Å": 0.04}, {"state": "the arriving gas", "is": "a molecule of O₃", "bonded_neighbours_Å": {"O127": "O128 1.27", "O129": "O128 1.27"}, "bader_charges_e": {"O127": -0.1, "O129": -0.1}, "moments_muB": {"molecule": 0.0, "O127": 0.34, "O129": -0.34}, "homo_lumo_gap_eV": {"r²SCAN+rVV10": 2.37, "HSE06-D3(BJ)": 4.42}}, {"state": "the adsorbed complex", "is": "a minimum off the path, the lowest that was found with the gas whole, which may lie at another site", "energy_eV": -1.16, "lengths_Å": {"O127–Ga112": 1.9, "O129–Ga112": 2.75}, "bonded_neighbours_Å": {"Ga112": "O98 1.79, O127 1.90, C114 1.97, C121 2.21", "O127": "O128 1.49, Ga112 1.90", "O129": "O128 1.25"}, "bader_charges_e": {"Ga112": 1.58, "O127": -0.65, "O129": -0.17, "sum over the atoms from the gas": -0.71}, "moments_muB": {"cell": 0.0, "O129": -0.53, "C121": 0.46, "O128": -0.4, "Ga112": 0.12}, "gap_eV": {"r²SCAN+rVV10": 1.74, "HSE06-D3(BJ)": 2.5}, "dipole_e_Å": 0.42, "other_bonds_since_the_reactants": "Ga112–O127 formed, and O104–Ga112 parted"}, {"state": "the path's start", "is": "a minimum", "energy_eV": -0.37, "lengths_Å": {"C120–O127": 3.15, "H122–O129": 2.42, "C120–H122": 1.1}}, {"state": "the saddle", "is": "a saddle", "lengths_Å": {"C120–O127": 3.4, "H122–O129": 1.24, "C120–H122": 1.3}, "angles_deg": {"H122–C120–O127": 43, "C120–H122–O129": 172}, "imaginary_wavenumber_per_cm": 771, "stiff_vibrations_per_cm": [1436, 1450, 1480, 3042, 3072, 3108, 3161], "bonded_neighbours_Å": {"C120": "H123 1.09, H124 1.09, H122 1.30, C121 1.46", "H122": "O129 1.24, C120 1.30", "O127": "O128 1.32", "O129": "H122 1.24, O128 1.34"}, "bader_charges_e": {"C120": -0.1, "H122": 0.34, "O127": -0.32, "O129": -0.32, "sum over the atoms from the gas": -0.56}, "moments_muB": {"cell": 0.0, "O127": 0.35, "O128": 0.24, "C120": -0.21}, "gap_eV": {"r²SCAN+rVV10": 1.36, "HSE06-D3(BJ)": 2.23}, "dipole_e_Å": -0.02}, {"state": "the path's end", "is": "a minimum", "energy_eV": -2.23, "lengths_Å": {"C120–O127": 1.45, "H122–O129": 0.98, "C120–H122": 2.89}, "bonded_neighbours_Å": {"C120": "H124 1.09, H123 1.09, O127 1.45, C121 1.52", "H122": "O129 0.98", "O127": "O128 1.43, C120 1.45", "O129": "H122 0.98, O128 1.43"}, "bader_charges_e": {"C120": 0.48, "H122": 0.59, "O127": -0.54, "O129": -0.57, "sum over the atoms from the gas": -1.19}, "gap_eV": {"r²SCAN+rVV10": 4.8, "HSE06-D3(BJ)": 5.66}, "dipole_e_Å": -0.23}]}, "structures": {"about": "Positions in Å of the reacting groups and the atoms that hold them, with the vacuum along +z. The slab is periodic in its plane, so two bonded atoms may be printed a cell apart. The minima and saddles are r²SCAN+rVV10's.", "the saddle": "C120 3.82 13.88 15.59; C121 2.87 12.96 16.20; H122 3.75 15.02 16.23; H123 4.87 13.64 15.68; H124 3.56 14.29 14.61; O127 5.75 16.65 15.96; O128 4.46 16.92 15.86; O129 3.72 16.17 16.69", "the path's end": "C120 4.20 13.82 15.58; C121 3.07 12.99 16.16; H122 2.03 15.71 15.50; H123 5.15 13.27 15.64; H124 4.03 14.11 14.55; O127 4.49 15.04 16.31; O128 3.86 16.13 15.63; O129 2.52 16.29 16.11"}, "notes_on_the_results": {"doubts": ["The path's start lies 0.79 eV above the adsorbed complex. No path up to it was converged, so a higher saddle may lie there. Or a much easier way may start from that complex.", "In the adsorbed complex the surface's own atoms have moments of 0.9 μB in all, where they had almost none. So an electron has already passed, or a bond has opened, and any value that counts from that state isn't from the unreacted gas.", "Another proposed path, which might be lower, came to nothing in DFT. It reacted in another way first."]}, "run_times": ["search for the lowest product with the learned potential PET-MAD and D3(BJ), 2 runs (129 to 134 atoms): 509 to 776 s each on 16 vCPUs (AMD EPYC, Intel Xeon).", "first guesses at the step's saddles with the learned potential PET-MAD and D3(BJ), 2 runs (129 to 134 atoms): 527 to 675 s each on 16 vCPUs (AMD EPYC).", "relaxations with a learned potential, and not DFT, 3 runs (126 to 129 atoms): 45 to 63 s each on one shared H100.", "checks of the proposed structures with the learned potential PET-MAD and D3(BJ), 3 runs (129 to 134 atoms): 27 to 417 s each on 8 vCPUs (AMD EPYC, Intel Xeon).", "r²SCAN+rVV10 relaxation in our DFT code, with the learned potential PET-MAD choosing the steps, 15 runs (112 to 129 atoms): 32 to 1,044 s each on 16 vCPUs (AMD EPYC, Intel Xeon).", "r²SCAN+rVV10 single point in our DFT code, with a search for lower electronic states, 18 runs (112 to 129 atoms): 43 to 426 s each on 16 vCPUs (AMD EPYC, AMD EPYC 9755, Intel Xeon, Intel Xeon 6975P-C).", "r²SCAN+rVV10 relaxation of a molecule in our DFT code, with the learned potential PET-MAD choosing the steps, 3 runs (3 to 22 atoms): 18 to 55 s each on 8 vCPUs (AMD EPYC).", "r²SCAN+rVV10 single point of a molecule in our DFT code, with a search for lower electronic states, 3 runs (3 to 22 atoms): 31 to 55 s each on 8 vCPUs (AMD EPYC).", "search for the step's paths with the learned potential PET-MAD and D3(BJ) (129 atoms): 4,931 s on 16 vCPUs (Intel Xeon).", "searches for saddles and their ends with a learned potential, and not DFT, 3 runs (129 atoms): 54 to 336 s each on one shared H100.", "turning groups about their bonds, with no energies: 2 s on 4 vCPUs (Intel Xeon).", "r²SCAN+rVV10 search for saddles and their ends in our DFT code, with the learned potential PET-MAD choosing the steps (129 atoms): 5,723 s on 16 vCPUs (AMD EPYC).", "rev-vdW-DF2 single point in our DFT code, with a search for lower electronic states, 2 runs (126 to 129 atoms): 48 to 67 s each on 16 vCPUs (AMD EPYC).", "RPBE single point in our DFT code, with a search for lower electronic states, 2 runs (126 to 129 atoms): 42 to 56 s each on 16 vCPUs (AMD EPYC, Intel Xeon).", "HSE06-D3(BJ) single point in our DFT code, with a search for lower electronic states (129 atoms): 15 s on one H100.", "ωB97M-V single point in our DFT code, with a search for lower electronic states (129 atoms): 33 s on one H100.", "rev-vdW-DF2 single point of a molecule in our DFT code, with a search for lower electronic states (3 atoms): 19 s on 8 vCPUs (AMD EPYC).", "RPBE single point of a molecule in our DFT code, with a search for lower electronic states (3 atoms): 10 s on 8 vCPUs (AMD EPYC).", "HSE06-D3(BJ) single point of a molecule in our DFT code, with a search for lower electronic states (3 atoms): 12 s on 8 vCPUs (AMD EPYC).", "ωB97M-V single point of a molecule in our DFT code, with a search for lower electronic states (3 atoms): 31 s on 8 vCPUs (AMD EPYC).", "HSE06-D3(BJ) single point in our DFT code, with a search for lower electronic states (126 atoms): 19 s on one H200.", "ωB97M-V single point in our DFT code, with a search for lower electronic states (126 atoms): 29 s on one H200.", "rev-vdW-DF2 single points on 3 structures in our DFT code, with a search for lower electronic states (129 atoms): 264 s on 16 vCPUs (AMD EPYC).", "RPBE single points on 3 structures in our DFT code, with a search for lower electronic states (129 atoms): 227 s on 16 vCPUs (AMD EPYC).", "HSE06-D3(BJ) single points on 3 structures in our DFT code, with a search for lower electronic states (129 atoms): 47 s on one H100.", "ωB97M-V single points on 3 structures in our DFT code, with a search for lower electronic states (129 atoms): 88 s on one H100.", "r²SCAN+rVV10 force constants by finite differences in our DFT code, 4 runs (126 to 129 atoms): 516 to 5,227 s each on 16 vCPUs (AMD EPYC, Intel Xeon, Intel Xeon Platinum 8259CL).", "r²SCAN+rVV10 force constants by finite differences in our DFT code (3 atoms): 103 s on 8 vCPUs (AMD EPYC).", "single points of a molecule or a capped cluster in HSE06-D3(BJ), ωB97M-V, r²SCAN+rVV10, in a triple-zeta basis, in our DFT code, 2 runs (20 to 23 atoms): 16 to 21 s each on 8 vCPUs (AMD EPYC, AMD EPYC 9755).", "CCSD(T) of a molecule or a capped cluster in a triple-zeta basis, with MP2 in a quadruple-zeta one, in our DFT code (20 atoms): 147 s on 16 vCPUs (Intel Xeon).", "CCSD(T) of a molecule or a capped cluster in a triple-zeta basis, with MP2 in a quadruple-zeta one, in our DFT code (23 atoms): 70 s on 32 vCPUs (AMD EPYC)."]}